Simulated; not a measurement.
{"formula": "Co2Ni5Rh5", "space_group": "C2/m", "property": "magnetocrystalline anisotropy and orbital moments", "method": {"name": "r²SCAN with spin–orbit coupling, in the projected form, by second variation, summed by tetrahedra, without the spins' canting", "program": "dft", "known_error": "On 20 ferromagnetic metals in our tests, given their measured structures and orders, it had the measured easy direction for 16 and the anisotropy constant within a factor of two for 10, but another order can reverse its sign. r²SCAN has no unique form for spins that can tilt. On 60 random magnets with small cells, in the DFT code but with smearing, older PAW data and coarser k-meshes, the spin–orbit part in its multicollinear form, which we trust less, differed from the projected form's by a median of 21%, and had the other sign for 6."}, "notes": ["The anisotropy field is 2K/M, the magnetic hardness is √(K/μ₀M²), and the bound on the energy product is for a coercivity as large as that field.", "The anisotropy is for 0 K, and includes the dipolar energy. We haven't tested the orbital moments against measurements.", "An element's sites are numbered as they come in the structure.", "The remaining notes are on the crystal's structure and ground state.", "r²SCAN puts the magnetic metals Cr, Fe and Co too low in energy beside many of their compounds, so one that has been made can seem unstable, most of all where that element is among its competing phases.", "r²SCAN can give a metal moments that are too large, or that the real one lacks, and can choose the wrong order."], "caution": "The crystal's structure or ground state is in some doubt; see the notes after the results.", "structure": {"cell": {"a": 11.01, "b": 3.666, "c": 8.132, "beta": 117.01}, "sites": [["Co", "4i", 0.3315, 0, 0.0003], ["Ni", "2a", 0, 0, 0], ["Ni", "4i", 0.0842, 0, 0.7539], ["Ni", "4i", 0.1658, 0, 0.499], ["Rh", "2d", 0, 0.5, 0.5], ["Rh", "4i", 0.2489, 0, 0.2415], ["Rh", "4i", 0.4201, 0, 0.7556]], "relaxed_in": "r²SCAN", "starting_structure": "a calculated one from the Alexandria database"}, "values": {"anisotropy_constant_MJ_per_m3": 1.12, "anisotropy_energy_meV_per_magnetic_atom": 0.15, "easy_axis": "b", "hard_axis": "[0.55 0 1]", "direction_is_clear_of_the_k_point_error": true, "anisotropy_field_T": 2.8, "magnetic_hardness_parameter": 1.17, "bound_on_the_energy_product_kJ_per_m3": 202, "spin_magnetisation_T": 1.01, "orbital_moments_μB": {"spins along b": {"Co": 0.088, "Ni1": 0.057, "Ni2": 0.064, "Ni3": 0.065, "Rh1": 0.051, "Rh2": 0.066, "Rh3": 0.064}, "spins along [1 0 −0.60]": {"Co": 0.091, "Ni1": 0.045, "Ni2": 0.057, "Ni3": 0.058, "Rh1": 0.058, "Rh2": 0.063, "Rh3": 0.064}}}, "ground_state": {"method": "r²SCAN", "program": "dft", "energy_above_hull_meV_per_atom": 28, "magnetic_order": "ferromagnetic"}, "notes_on_the_results": {"notes": ["Spin–orbit coupling is added to the collinear state by second variation. In r²SCAN the spin moments within atomic spheres are Co 2.17, Ni1 0.93, Ni2 0.90, Ni3 0.92, Rh1 0.88, Rh2 0.91, Rh3 0.89 μB. The magnetic atoms are taken to be those of Co, Ni1, Ni2 and Ni3.", "The easiest direction is b. Spins along [1 0 −0.60] cost 0.145 meV per magnetic atom more, and along [0.55 0 1], the hardest, 0.164. The barrier between the first two is K = 1.12 MJ/m³, to within about 0.06 from the k-points and how they are summed.", "In meV per magnetic atom, the energy along [1 0 −0.60] less that along b is made of +0.131 from spin–orbit coupling in second variation with smearing, +0.013 from removing the smearing and +0.001 from the dipolar fields between the atoms (without a sample's shape). Half the change in each element's spin–orbit energy is Co +0.022, Ni −0.021, Rh +0.127. That splits what two elements cause together equally between them, and would add up to the first part if second order were exact.", "Orbital moments are means over a site's atoms, projected on orthogonalised (Löwdin) atomic orbitals, in second variation, and positive where parallel to the atom's spin.", "The dipolar part is summed over the spin density of the run without spin–orbit coupling. It leaves out each atom's field on itself, taking an atom to be all the points that lie nearest to it.", "In its projected form, r²SCAN sees the spin density only along the direction that is being tested, so a tilt of the spins away from that direction has no exchange field. Symmetry lets the spins cant when they lie along some of these directions. The projected form leaves out the energy of that canting, which can exceed the whole anisotropy, and reverse its sign.", "The finest k-mesh has 2,304 points. The directions' energies are summed on it by tetrahedra, which have no smearing but converge more slowly with the k-mesh. The density, the spin and orbital moments and the elements' shares have a Gaussian smearing of 0.1 eV. The PAW data and the cutoff, of 561 eV, are the defaults of the DFT code.", "The remaining notes are on the crystal's structure and ground state.", "The ground state leaves out spin–orbit coupling, which is strong on Rh, and can change or remove the moments, and with them the order and any gap."]}, "run_times": {"this_property": ["r²SCAN single point (12 atoms, 288 k-points, spin-polarised): 78 s on 8 vCPUs (Intel Xeon).", "NumPy and SciPy, dipolar sum over the spin density: 11 s on 8 vCPUs (Intel Xeon).", "r²SCAN single point with force-theorem magnetic anisotropy, continued from the converged state (12 atoms, 288 k-points, 2,304-point k-mesh for the non-self-consistent bands, spin-polarised): 15 min on 8 vCPUs (Intel Xeon).", "Together these used 2.2 vCPU-hours."]}}